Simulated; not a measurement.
{"formula": "MnCrS4", "space_group": "P2/m", "property": "plasma frequency and Fermi velocity", "method": {"name": "r²SCAN+rVV10", "program": "The DFT code and BoltzTraP2 26.3.1", "known_error": "In our tests on 28 metals, its plasma frequencies missed the measured ones by 13% in the median and were mostly too high, most of all in the magnets Fe and FeSn, at 1.7 and 2.6 times the measured."}, "notes": ["BoltzTraP2 interpolated the bands from 490 irreducible k-points. The sums over the Fermi surface are at 300 K, without spin–orbit coupling. The plasma frequency is Drude's, unscreened. All electrons are taken to have one mean free path λ, which isn't calculated. Correlations that make electrons heavier are left out.", "These are the figures of the magnetic order that is given, and can change much with that order.", "The remaining notes are on the crystal's structure and ground state.", "Without a U, r²SCAN+rVV10 can turn an insulating sulfide or selenide with moments into a metal, as r²SCAN did GaV₄S₈ in our tests, though most such metals had no gap in HSE06 either.", "r²SCAN+rVV10 can give a metal moments that are too large, or that the real one lacks, and can choose the wrong order."], "values": {"plasma_frequency_eV": 2.18, "rms_fermi_velocity_1e5_m_per_s": 3.06, "resistivity_times_mean_free_path_1e-16_ohm_m2": 33.4, "lowest_plasma_frequency_eV": 1.61, "highest_plasma_frequency_eV": 2.65, "resistivity_times_mean_free_path_along_best_axis_1e-16_ohm_m2": 22.3, "resistivity_times_mean_free_path_along_worst_axis_1e-16_ohm_m2": 61.2, "spin_polarisation_of_current_percent": 63}, "structure": {"cell": {"a": 5.788, "b": 3.341, "c": 5.942, "beta": 108.53}, "sites": [["Mn", "1a", 0, 0, 0], ["Cr", "1e", 0.5, 0.5, 0], ["S", "2m", 0.2527, 0, 0.7619], ["S", "2n", 0.2402, 0.5, 0.2363]], "relaxed_in": "r²SCAN+rVV10", "starting_structure": "a calculated one from the Alexandria database"}, "ground_state": {"method": "r²SCAN+rVV10", "program": "dft", "energy_above_hull_meV_per_atom": 71, "magnetic_order": "ferromagnetic"}, "notes_on_the_results": {"notes": ["The plasma frequency is 2.65 eV along b, 2.15 at 6° from a and 1.61 at 6° from the normal to the ab plane, with a root mean square of 2.18.", "The resistivity times λ is 22.3 × 10⁻¹⁶ Ω m² along b, 35.0 at 6° from a and 61.2 at 6° from the normal to the ab plane, with a harmonic mean of 33.4.", "The mean plasma frequency is 1.97 eV for the majority spin and 0.93 eV for the minority spin, which add in squares. In these sums the two spins have 0.28 and 0.07 states per eV and atom, with root-mean-square velocities of 3.08 and 2.99 × 10⁵ m/s. With one relaxation time, the current's spin polarisation is 63%, in favour of the majority spin."]}, "run_times": {"this_property": ["r²SCAN+rVV10 single point with band energies, 3 runs (6 atoms, 896 k-points, spin-polarised): from 16 s (bands at 200 k-points) to 17 s (bands at 490 k-points) on 16 vCPUs (AMD EPYC), summing to 49 s.", "BoltzTraP2, band interpolation and Boltzmann transport, 2 runs (6 atoms): 3 s (7 bands, 200 irreducible k-points) and 5 s (8 bands, 490 irreducible k-points) on 4 vCPUs (Intel Xeon).", "Together these used 14 vCPU-minutes."]}}